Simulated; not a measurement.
{"series": "Oxygen vacancies in amorphous In–Al–Zn oxide (In:Al:Zn = 3:1:2)", "what_changes": "the site, named by the metals about the O that was taken out", "about": "These values are gathered from the members' own records, and the series may have further members that aren't given here. A pair of members is compared in the methods that have both. The methods disagree on it if two put it in opposite orders, each by more than any stated margin, and it's otherwise too close to tell if one is within that margin. Signs are counted likewise. A percentage is null where the mean size is within the margin. Agreement between methods doesn't show that they're right.", "quantities": [{"quantity": "the level (+2/0) from the conduction edge, in eV", "methods_and_checks": ["Plane-wave PAW DFT, in periodic amorphous cells of 52 to 72 metal atoms that a learned potential quenched and r²SCAN relaxed. r²SCAN found the structures, and the hybrids are single points there. DD-PBE0 has 1/ε∞ of exact exchange, and HISS is a double range-separated hybrid. \"HSE06, relaxed\" is no single point, but has each structure converged again in HSE06. At each charge DFT relaxed starting structures about the site, and for a full shell that stayed there a learned potential proposed more. The lowest form at the site was taken, which needn't be the lowest in the cell. Where hops were searched, it then settled, step by step, into any lower minimum that it reaches with its electrons kept, either over less than 0.2 eV or, if that minimum is no hop away, by a way no higher than its lowest hop. Values are for the settled form unless they say otherwise. A vacancy lies at that O site of the perfect film which is left over when all O are matched to those by the least movement, so it can move while trapped electrons stay on some of the same metals. An ionised one often settles at another site, and its main level then includes that move. Annealing, which wasn't done, would let an ionised one find lower sites and the glass close up further about it, and so raise its levels. Where no other start held two electrons, some moved metals or an O by 1 to 3 Å to make room for them, and how fast such a form arises is unknown. A formation energy has the Fermi level at the conduction edge, counts O from ½O₂ and H from ½H₂ at rest, and has Kumagai and Oba's correction for a charge's images. A level (q/q′) is the Fermi level at which those charges tie. Levels are counted from the same method's conduction edge in the perfect cell, with its atoms at rest, so a negative one is in the gap and a positive one in the band. A site that has no such form, as one that traps nothing, has no value. A random sample of defects was repeated, across some tens of amorphous oxides of In or Sn with various other cations. From each method's conduction edge, 136 levels lay on average 0.53 eV higher in r²SCAN than in the RPA with G₀W₀'s edge, and 0.38 higher in HSE06 (20 and 14% of G₀W₀'s gap). DD-PBE0's and HISS's differed from the RPA's by 2 and 4% of it (root mean squares), though their gaps are 19 and 23% wider. None of those was a one-electron level, or that of a hydroxyl's own search. Shallow forms may ionise in a larger cell. Nothing that this method gives for defects in this film has been checked against measurements. Against six measured amorphous oxides with Sn or Mg, HSE06's gaps were on average 31% too narrow, and HISS's and DD-PBE0's 12 and 15% off (root mean squares). What follows is of the same method in oxides of In, Ga and Zn alone. We found no measured thermodynamic level or formation energy of this defect in an amorphous film, so those and their trends with composition are unchecked. In crystalline ZnO, each method makes the vacancy deep, with no stable +1 charge, as is observed. Its filled level's depth there was 32% (1.0 eV) less than its absorption peak's energy in HSE06, which misses our bar of 0.8 eV, and 9 to 11% less in DD-PBE0 and HISS. With no bar set, 53 neutral vacancies' filled levels in amorphous InGaZnO₄ were compared with the mean optical depths of states in two sorts of transistor, which were put down to vacancies only by comparison with DFT. On average HSE06's were 17 and 31% too shallow, DD-PBE0's 36 and 13% too deep, and HISS's within 15%. HSE06's gap of amorphous InGaZnO₄ is 21% under measured ones, and DD-PBE0's and HISS's are 8 to 9% over."], "members": [{"member": "cell 1, site 115 (InAlZn2)", "r²SCAN": 0.46, "HSE06": 0.21, "DD-PBE0": -0.19, "HISS": -0.19, "HSE06, relaxed": 0.17}, {"member": "cell 1, site 117 (In3Zn)", "note": "Its trapped form is shallow in r²SCAN.", "r²SCAN": 0.83, "HSE06": 0.67, "DD-PBE0": 0.29, "HISS": 0.39, "HSE06, relaxed": 0.64}, {"member": "cell 1, site 124 (In3Zn)", "r²SCAN": 0.86, "HSE06": 0.61, "DD-PBE0": 0.21, "HISS": 0.26, "HSE06, relaxed": 0.6}, {"member": "cell 1, site 139 (In3Zn)", "r²SCAN": 0.51, "HSE06": 0.32, "DD-PBE0": -0.07, "HISS": -0.02, "HSE06, relaxed": 0.28}, {"member": "cell 2, site 101 (In3Al)", "r²SCAN": 0.5, "HSE06": 0.37, "DD-PBE0": -0.01, "HISS": 0.05}, {"member": "cell 2, site 118 (InAlZn)", "r²SCAN": 0.54, "HSE06": 0.35, "DD-PBE0": -0.04, "HISS": 0.03, "HSE06, relaxed": 0.31}, {"member": "cell 2, site 70 (InAlZn)", "r²SCAN": -0.04, "HSE06": -0.17, "DD-PBE0": -0.55, "HISS": -0.45, "HSE06, relaxed": -0.2}, {"member": "cell 2, site 83 (In2Zn)", "note": "Its defect led to a lower form of the cell.", "r²SCAN": 0.14, "HSE06": -0.07, "DD-PBE0": -0.47, "HISS": -0.42, "HSE06, relaxed": -0.09}, {"member": "cell 3, site 127 (In2Zn2)", "r²SCAN": 0.04, "HSE06": -0.12, "DD-PBE0": -0.49, "HISS": -0.36, "HSE06, relaxed": -0.16}, {"member": "cell 3, site 137 (In4)", "r²SCAN": 0.58, "HSE06": 0.38, "DD-PBE0": -0.01, "HISS": 0.09, "HSE06, relaxed": 0.35}, {"member": "cell 3, site 69 (In3Zn)", "r²SCAN": -0.08, "DD-PBE0": -0.72, "HISS": -0.69, "HSE06, relaxed": -0.36}, {"member": "cell 3, site 85 (Al2)", "note": "Its trapped form is shallow in r²SCAN.", "r²SCAN": 1.11, "HSE06": 0.96, "DD-PBE0": 0.59, "HISS": 0.76, "HSE06, relaxed": 0.92}, {"member": "cell 4, site 103 (In2Zn)", "HSE06": 0.15, "DD-PBE0": -0.25, "HISS": -0.21, "HSE06, relaxed": 0.13}, {"member": "cell 4, site 131 (InZn3)", "note": "Its trapped form is shallow in r²SCAN.", "r²SCAN": 0.19, "HSE06": 0.07, "DD-PBE0": -0.29, "HISS": -0.11, "HSE06, relaxed": 0.05}, {"member": "cell 4, site 138 (In3Zn)", "r²SCAN": 0.04, "HSE06": -0.18, "DD-PBE0": -0.58, "HISS": -0.56, "HSE06, relaxed": -0.21}, {"member": "cell 4, site 86 (InZn3)", "note": "Its defect led to a lower form of the cell.", "r²SCAN": 0.19, "HSE06": 0.07, "DD-PBE0": -0.3, "HISS": -0.14}, {"member": "cell 5, site 128 (In3)", "r²SCAN": 0.05, "HSE06": -0.15, "DD-PBE0": -0.54, "HISS": -0.44, "HSE06, relaxed": -0.19}, {"member": "cell 5, site 153 (In2Zn2)", "r²SCAN": 0.49, "HSE06": 0.3, "DD-PBE0": -0.09, "HISS": -0.01, "HSE06, relaxed": 0.25}, {"member": "cell 5, site 66 (Al2Zn)", "r²SCAN": 1.18, "HSE06": 0.94, "DD-PBE0": 0.54, "HISS": 0.6, "HSE06, relaxed": 0.88}, {"member": "cell 5, site 90 (InAlZn2)", "r²SCAN": 0.79, "HSE06": 0.63, "DD-PBE0": 0.24, "HSE06, relaxed": 0.56}, {"member": "cell 6, site 123 (In3Zn)", "r²SCAN": 0.05, "HSE06": -0.17, "DD-PBE0": -0.56, "HISS": -0.54, "HSE06, relaxed": -0.22}, {"member": "cell 6, site 139 (InAlZn2)", "r²SCAN": 0.87, "HSE06": 0.68, "DD-PBE0": 0.29, "HISS": 0.3, "HSE06, relaxed": 0.66}, {"member": "cell 6, site 78 (In2Zn)", "note": "Its trapped form is shallow in r²SCAN.", "r²SCAN": 0.68, "HSE06": 0.57, "DD-PBE0": 0.22, "HISS": 0.42, "HSE06, relaxed": 0.53}, {"member": "cell 6, site 90 (In3Zn)", "r²SCAN": 0.52, "HSE06": 0.32, "DD-PBE0": -0.07, "HISS": 0.01}]}, {"quantity": "the level (+2/0) from the conduction edge once each charge has made the most downhill of its lowest few hops, if any, in eV", "methods_and_checks": ["Plane-wave PAW DFT, in periodic amorphous cells of 52 to 72 metal atoms that a learned potential quenched and r²SCAN relaxed. r²SCAN found the structures, and the hybrids are single points there. DD-PBE0 has 1/ε∞ of exact exchange, and HISS is a double range-separated hybrid. \"HSE06, relaxed\" is no single point, but has each structure converged again in HSE06. At each charge DFT relaxed starting structures about the site, and for a full shell that stayed there a learned potential proposed more. The lowest form at the site was taken, which needn't be the lowest in the cell. Where hops were searched, it then settled, step by step, into any lower minimum that it reaches with its electrons kept, either over less than 0.2 eV or, if that minimum is no hop away, by a way no higher than its lowest hop. Values are for the settled form unless they say otherwise. A vacancy lies at that O site of the perfect film which is left over when all O are matched to those by the least movement, so it can move while trapped electrons stay on some of the same metals. An ionised one often settles at another site, and its main level then includes that move. Annealing, which wasn't done, would let an ionised one find lower sites and the glass close up further about it, and so raise its levels. Where no other start held two electrons, some moved metals or an O by 1 to 3 Å to make room for them, and how fast such a form arises is unknown. A formation energy has the Fermi level at the conduction edge, counts O from ½O₂ and H from ½H₂ at rest, and has Kumagai and Oba's correction for a charge's images. A level (q/q′) is the Fermi level at which those charges tie. Levels are counted from the same method's conduction edge in the perfect cell, with its atoms at rest, so a negative one is in the gap and a positive one in the band. A site that has no such form, as one that traps nothing, has no value. A random sample of defects was repeated, across some tens of amorphous oxides of In or Sn with various other cations. From each method's conduction edge, 136 levels lay on average 0.53 eV higher in r²SCAN than in the RPA with G₀W₀'s edge, and 0.38 higher in HSE06 (20 and 14% of G₀W₀'s gap). DD-PBE0's and HISS's differed from the RPA's by 2 and 4% of it (root mean squares), though their gaps are 19 and 23% wider. None of those was a one-electron level, or that of a hydroxyl's own search. Shallow forms may ionise in a larger cell. Nothing that this method gives for defects in this film has been checked against measurements. Against six measured amorphous oxides with Sn or Mg, HSE06's gaps were on average 31% too narrow, and HISS's and DD-PBE0's 12 and 15% off (root mean squares). What follows is of the same method in oxides of In, Ga and Zn alone. We found no measured thermodynamic level or formation energy of this defect in an amorphous film, so those and their trends with composition are unchecked. In crystalline ZnO, each method makes the vacancy deep, with no stable +1 charge, as is observed. Its filled level's depth there was 32% (1.0 eV) less than its absorption peak's energy in HSE06, which misses our bar of 0.8 eV, and 9 to 11% less in DD-PBE0 and HISS. With no bar set, 53 neutral vacancies' filled levels in amorphous InGaZnO₄ were compared with the mean optical depths of states in two sorts of transistor, which were put down to vacancies only by comparison with DFT. On average HSE06's were 17 and 31% too shallow, DD-PBE0's 36 and 13% too deep, and HISS's within 15%. HSE06's gap of amorphous InGaZnO₄ is 21% under measured ones, and DD-PBE0's and HISS's are 8 to 9% over."], "members": [{"member": "cell 1, site 115 (InAlZn2)", "r²SCAN": 0.6, "HSE06": 0.38, "DD-PBE0": -0.01, "HISS": 0.08, "HSE06, relaxed": 0.38}, {"member": "cell 1, site 117 (In3Zn)", "note": "Its trapped form is shallow in r²SCAN.", "r²SCAN": 0.83, "HSE06": 0.67, "DD-PBE0": 0.29, "HISS": 0.39, "HSE06, relaxed": 0.64}, {"member": "cell 1, site 124 (In3Zn)", "r²SCAN": 0.86, "HSE06": 0.61, "DD-PBE0": 0.21, "HISS": 0.26, "HSE06, relaxed": 0.6}, {"member": "cell 1, site 139 (In3Zn)", "r²SCAN": 0.51, "HSE06": 0.32, "DD-PBE0": -0.07, "HISS": -0.02, "HSE06, relaxed": 0.28}, {"member": "cell 2, site 101 (In3Al)", "r²SCAN": 0.42, "HSE06": 0.35, "DD-PBE0": -0.03, "HISS": 0.09, "HSE06, relaxed": 0.31}, {"member": "cell 2, site 118 (InAlZn)", "r²SCAN": 0.54, "HSE06": 0.35, "DD-PBE0": -0.04, "HISS": 0.03, "HSE06, relaxed": 0.31}, {"member": "cell 2, site 70 (InAlZn)", "r²SCAN": 0.22, "HSE06": -0.01, "DD-PBE0": -0.39, "HISS": -0.31, "HSE06, relaxed": -0.01}, {"member": "cell 2, site 83 (In2Zn)", "note": "Its defect led to a lower form of the cell.", "r²SCAN": 0.69, "HSE06": 0.52, "DD-PBE0": 0.13, "HISS": 0.21, "HSE06, relaxed": 0.49}, {"member": "cell 3, site 127 (In2Zn2)", "r²SCAN": 0.85, "HSE06": 0.69, "HISS": 0.46, "HSE06, relaxed": 0.69}, {"member": "cell 3, site 137 (In4)", "r²SCAN": 0.58, "HSE06": 0.38, "DD-PBE0": -0.01, "HISS": 0.09, "HSE06, relaxed": 0.35}, {"member": "cell 3, site 69 (In3Zn)", "r²SCAN": 0.4, "HSE06": 0.22, "DD-PBE0": -0.16, "HISS": -0.09, "HSE06, relaxed": 0.2}, {"member": "cell 3, site 85 (Al2)", "note": "Its trapped form is shallow in r²SCAN.", "r²SCAN": 1.7, "HSE06": 1.53, "DD-PBE0": 1.15, "HISS": 1.26, "HSE06, relaxed": 1.5}, {"member": "cell 4, site 103 (In2Zn)", "r²SCAN": 0.46, "HSE06": 0.26, "DD-PBE0": -0.15, "HISS": -0.12, "HSE06, relaxed": 0.24}, {"member": "cell 4, site 131 (InZn3)", "note": "Its trapped form is shallow in r²SCAN.", "r²SCAN": 0.32, "HSE06": 0.14, "DD-PBE0": -0.23, "HISS": -0.12}, {"member": "cell 4, site 138 (In3Zn)", "r²SCAN": 0.2, "HSE06": 0.06, "DD-PBE0": -0.32, "HISS": -0.22, "HSE06, relaxed": 0.03}, {"member": "cell 4, site 86 (InZn3)", "note": "Its defect led to a lower form of the cell.", "r²SCAN": 0.35, "HSE06": 0.2, "DD-PBE0": -0.19, "HISS": -0.14}, {"member": "cell 5, site 128 (In3)", "r²SCAN": 0.31, "HSE06": 0.19, "DD-PBE0": -0.18, "HISS": 0.0, "HSE06, relaxed": 0.14}, {"member": "cell 5, site 153 (In2Zn2)", "r²SCAN": 0.49, "HSE06": 0.3, "DD-PBE0": -0.09, "HISS": -0.01, "HSE06, relaxed": 0.25}, {"member": "cell 5, site 66 (Al2Zn)", "r²SCAN": 1.13, "HSE06": 1.02, "DD-PBE0": 0.65, "HISS": 0.88, "HSE06, relaxed": 0.98}, {"member": "cell 5, site 90 (InAlZn2)", "r²SCAN": 0.79, "HSE06": 0.63, "DD-PBE0": 0.24, "HSE06, relaxed": 0.56}, {"member": "cell 6, site 123 (In3Zn)", "r²SCAN": 0.14, "HSE06": -0.07, "DD-PBE0": -0.44, "HISS": -0.37, "HSE06, relaxed": -0.11}, {"member": "cell 6, site 139 (InAlZn2)", "r²SCAN": 0.87, "HSE06": 0.68, "DD-PBE0": 0.29, "HISS": 0.3, "HSE06, relaxed": 0.66}, {"member": "cell 6, site 78 (In2Zn)", "note": "Its trapped form is shallow in r²SCAN.", "r²SCAN": 0.68, "HSE06": 0.57, "DD-PBE0": 0.22, "HISS": 0.42, "HSE06, relaxed": 0.53}, {"member": "cell 6, site 90 (In3Zn)", "r²SCAN": 0.52, "HSE06": 0.32, "DD-PBE0": -0.07, "HISS": 0.01}]}, {"quantity": "the level (+2/0) from the conduction edge with both charges at the chosen site, before any settling elsewhere, in eV", "methods_and_checks": ["Plane-wave PAW DFT, in periodic amorphous cells of 52 to 72 metal atoms that a learned potential quenched and r²SCAN relaxed. r²SCAN found the structures, and the hybrids are single points there. DD-PBE0 has 1/ε∞ of exact exchange, and HISS is a double range-separated hybrid. \"HSE06, relaxed\" is no single point, but has each structure converged again in HSE06. At each charge DFT relaxed starting structures about the site, and for a full shell that stayed there a learned potential proposed more. The lowest form at the site was taken, which needn't be the lowest in the cell. Where hops were searched, it then settled, step by step, into any lower minimum that it reaches with its electrons kept, either over less than 0.2 eV or, if that minimum is no hop away, by a way no higher than its lowest hop. Values are for the settled form unless they say otherwise. A vacancy lies at that O site of the perfect film which is left over when all O are matched to those by the least movement, so it can move while trapped electrons stay on some of the same metals. An ionised one often settles at another site, and its main level then includes that move. Annealing, which wasn't done, would let an ionised one find lower sites and the glass close up further about it, and so raise its levels. Where no other start held two electrons, some moved metals or an O by 1 to 3 Å to make room for them, and how fast such a form arises is unknown. A formation energy has the Fermi level at the conduction edge, counts O from ½O₂ and H from ½H₂ at rest, and has Kumagai and Oba's correction for a charge's images. A level (q/q′) is the Fermi level at which those charges tie. Levels are counted from the same method's conduction edge in the perfect cell, with its atoms at rest, so a negative one is in the gap and a positive one in the band. A site that has no such form, as one that traps nothing, has no value. A random sample of defects was repeated, across some tens of amorphous oxides of In or Sn with various other cations. From each method's conduction edge, 136 levels lay on average 0.53 eV higher in r²SCAN than in the RPA with G₀W₀'s edge, and 0.38 higher in HSE06 (20 and 14% of G₀W₀'s gap). DD-PBE0's and HISS's differed from the RPA's by 2 and 4% of it (root mean squares), though their gaps are 19 and 23% wider. None of those was a one-electron level, or that of a hydroxyl's own search. Shallow forms may ionise in a larger cell. Nothing that this method gives for defects in this film has been checked against measurements. Against six measured amorphous oxides with Sn or Mg, HSE06's gaps were on average 31% too narrow, and HISS's and DD-PBE0's 12 and 15% off (root mean squares). What follows is of the same method in oxides of In, Ga and Zn alone. We found no measured thermodynamic level or formation energy of this defect in an amorphous film, so those and their trends with composition are unchecked. In crystalline ZnO, each method makes the vacancy deep, with no stable +1 charge, as is observed. Its filled level's depth there was 32% (1.0 eV) less than its absorption peak's energy in HSE06, which misses our bar of 0.8 eV, and 9 to 11% less in DD-PBE0 and HISS. With no bar set, 53 neutral vacancies' filled levels in amorphous InGaZnO₄ were compared with the mean optical depths of states in two sorts of transistor, which were put down to vacancies only by comparison with DFT. On average HSE06's were 17 and 31% too shallow, DD-PBE0's 36 and 13% too deep, and HISS's within 15%. HSE06's gap of amorphous InGaZnO₄ is 21% under measured ones, and DD-PBE0's and HISS's are 8 to 9% over."], "members": [{"member": "cell 1, site 115 (InAlZn2)", "r²SCAN": 0.46, "HSE06": 0.21, "DD-PBE0": -0.19, "HISS": -0.19, "HSE06, relaxed": 0.17}, {"member": "cell 1, site 124 (In3Zn)", "r²SCAN": 0.51, "HSE06": 0.31, "DD-PBE0": -0.07, "HISS": 0.01, "HSE06, relaxed": 0.29}, {"member": "cell 1, site 139 (In3Zn)", "r²SCAN": 0.08, "HSE06": -0.09, "DD-PBE0": -0.48, "HISS": -0.39, "HSE06, relaxed": -0.11}, {"member": "cell 2, site 101 (In3Al)", "r²SCAN": 0.5, "HSE06": 0.37, "DD-PBE0": -0.01, "HISS": 0.05}, {"member": "cell 2, site 118 (InAlZn)", "r²SCAN": 0.54, "HSE06": 0.35, "DD-PBE0": -0.04, "HISS": 0.03, "HSE06, relaxed": 0.31}, {"member": "cell 2, site 70 (InAlZn)", "r²SCAN": -0.04, "HSE06": -0.17, "DD-PBE0": -0.55, "HISS": -0.45, "HSE06, relaxed": -0.2}, {"member": "cell 2, site 83 (In2Zn)", "note": "Its defect led to a lower form of the cell.", "r²SCAN": 0.14, "HSE06": -0.07, "DD-PBE0": -0.47, "HISS": -0.42, "HSE06, relaxed": -0.09}, {"member": "cell 3, site 127 (In2Zn2)", "r²SCAN": 0.04, "HSE06": -0.12, "DD-PBE0": -0.49, "HISS": -0.36, "HSE06, relaxed": -0.16}, {"member": "cell 3, site 137 (In4)", "r²SCAN": -0.22, "HSE06": -0.41, "DD-PBE0": -0.8, "HISS": -0.72, "HSE06, relaxed": -0.43}, {"member": "cell 3, site 69 (In3Zn)", "r²SCAN": -0.08, "DD-PBE0": -0.72, "HISS": -0.69, "HSE06, relaxed": -0.36}, {"member": "cell 3, site 85 (Al2)", "note": "Its trapped form is shallow in r²SCAN.", "r²SCAN": 1.11, "HSE06": 0.96, "DD-PBE0": 0.59, "HISS": 0.76, "HSE06, relaxed": 0.92}, {"member": "cell 4, site 103 (In2Zn)", "r²SCAN": -0.13, "HSE06": -0.38, "DD-PBE0": -0.8, "HISS": -0.85, "HSE06, relaxed": -0.4}, {"member": "cell 4, site 131 (InZn3)", "note": "Its trapped form is shallow in r²SCAN.", "r²SCAN": 0.19, "HSE06": 0.07, "DD-PBE0": -0.29, "HISS": -0.11, "HSE06, relaxed": 0.05}, {"member": "cell 4, site 138 (In3Zn)", "r²SCAN": 0.04, "HSE06": -0.18, "DD-PBE0": -0.58, "HISS": -0.56, "HSE06, relaxed": -0.21}, {"member": "cell 4, site 86 (InZn3)", "note": "Its defect led to a lower form of the cell.", "r²SCAN": 0.19, "HSE06": 0.07, "DD-PBE0": -0.3, "HISS": -0.14}, {"member": "cell 5, site 128 (In3)", "r²SCAN": 0.05, "HSE06": -0.15, "DD-PBE0": -0.54, "HISS": -0.44, "HSE06, relaxed": -0.19}, {"member": "cell 5, site 153 (In2Zn2)", "r²SCAN": 0.02, "HSE06": -0.2, "DD-PBE0": -0.59, "HISS": -0.53, "HSE06, relaxed": -0.25}, {"member": "cell 5, site 66 (Al2Zn)", "r²SCAN": 0.49, "HSE06": 0.28, "DD-PBE0": -0.12, "HISS": -0.06, "HSE06, relaxed": 0.21}, {"member": "cell 5, site 90 (InAlZn2)", "r²SCAN": 0.28, "HSE06": 0.12, "DD-PBE0": -0.27, "HISS": -0.19, "HSE06, relaxed": 0.06}, {"member": "cell 6, site 123 (In3Zn)", "r²SCAN": 0.17, "HSE06": -0.06, "DD-PBE0": -0.45, "HISS": -0.42, "HSE06, relaxed": -0.12}, {"member": "cell 6, site 139 (InAlZn2)", "r²SCAN": 0.7, "HSE06": 0.54, "DD-PBE0": 0.16, "HISS": 0.19, "HSE06, relaxed": 0.5}, {"member": "cell 6, site 78 (In2Zn)", "note": "Its trapped form is shallow in r²SCAN.", "r²SCAN": 0.68, "HSE06": 0.57, "DD-PBE0": 0.22, "HISS": 0.42, "HSE06, relaxed": 0.53}, {"member": "cell 6, site 90 (In3Zn)", "r²SCAN": 0.04, "HSE06": -0.19, "DD-PBE0": -0.57, "HISS": -0.49}]}, {"quantity": "the formation energy at charge +2, in eV", "methods_and_checks": ["Plane-wave PAW DFT, in periodic amorphous cells of 52 to 72 metal atoms that a learned potential quenched and r²SCAN relaxed. r²SCAN found the structures, and the hybrids are single points there. DD-PBE0 has 1/ε∞ of exact exchange, and HISS is a double range-separated hybrid. \"HSE06, relaxed\" is no single point, but has each structure converged again in HSE06. At each charge DFT relaxed starting structures about the site, and for a full shell that stayed there a learned potential proposed more. The lowest form at the site was taken, which needn't be the lowest in the cell. Where hops were searched, it then settled, step by step, into any lower minimum that it reaches with its electrons kept, either over less than 0.2 eV or, if that minimum is no hop away, by a way no higher than its lowest hop. Values are for the settled form unless they say otherwise. A vacancy lies at that O site of the perfect film which is left over when all O are matched to those by the least movement, so it can move while trapped electrons stay on some of the same metals. An ionised one often settles at another site, and its main level then includes that move. Annealing, which wasn't done, would let an ionised one find lower sites and the glass close up further about it, and so raise its levels. Where no other start held two electrons, some moved metals or an O by 1 to 3 Å to make room for them, and how fast such a form arises is unknown. A formation energy has the Fermi level at the conduction edge, counts O from ½O₂ and H from ½H₂ at rest, and has Kumagai and Oba's correction for a charge's images. A level (q/q′) is the Fermi level at which those charges tie. Levels are counted from the same method's conduction edge in the perfect cell, with its atoms at rest, so a negative one is in the gap and a positive one in the band. A site that has no such form, as one that traps nothing, has no value. A random sample of defects was repeated, across some tens of amorphous oxides of In or Sn with various other cations. From each method's conduction edge, 136 levels lay on average 0.53 eV higher in r²SCAN than in the RPA with G₀W₀'s edge, and 0.38 higher in HSE06 (20 and 14% of G₀W₀'s gap). DD-PBE0's and HISS's differed from the RPA's by 2 and 4% of it (root mean squares), though their gaps are 19 and 23% wider. None of those was a one-electron level, or that of a hydroxyl's own search. Shallow forms may ionise in a larger cell. Nothing that this method gives for defects in this film has been checked against measurements. Against six measured amorphous oxides with Sn or Mg, HSE06's gaps were on average 31% too narrow, and HISS's and DD-PBE0's 12 and 15% off (root mean squares). What follows is of the same method in oxides of In, Ga and Zn alone. We found no measured thermodynamic level or formation energy of this defect in an amorphous film, so those and their trends with composition are unchecked. In crystalline ZnO, each method makes the vacancy deep, with no stable +1 charge, as is observed. Its filled level's depth there was 32% (1.0 eV) less than its absorption peak's energy in HSE06, which misses our bar of 0.8 eV, and 9 to 11% less in DD-PBE0 and HISS. With no bar set, 53 neutral vacancies' filled levels in amorphous InGaZnO₄ were compared with the mean optical depths of states in two sorts of transistor, which were put down to vacancies only by comparison with DFT. On average HSE06's were 17 and 31% too shallow, DD-PBE0's 36 and 13% too deep, and HISS's within 15%. HSE06's gap of amorphous InGaZnO₄ is 21% under measured ones, and DD-PBE0's and HISS's are 8 to 9% over."], "members": [{"member": "cell 1, site 115 (InAlZn2)", "r²SCAN": 3.58, "HSE06": 3.83, "DD-PBE0": 4.69, "HISS": 5.08, "HSE06, relaxed": 3.89}, {"member": "cell 1, site 117 (In3Zn)", "note": "Its own metals are In2Zn2.", "r²SCAN": 2.26, "HSE06": 2.39, "DD-PBE0": 3.23, "HISS": 3.49, "HSE06, relaxed": 2.45}, {"member": "cell 1, site 124 (In3Zn)", "note": "Its own metals are In2AlZn.", "r²SCAN": 2.37, "HSE06": 2.57, "DD-PBE0": 3.41, "HISS": 3.69, "HSE06, relaxed": 2.58}, {"member": "cell 1, site 139 (In3Zn)", "note": "Its own metals are InZn3.", "r²SCAN": 2.51, "HSE06": 2.57, "DD-PBE0": 3.41, "HISS": 3.66, "HSE06, relaxed": 2.63}, {"member": "cell 2, site 101 (In3Al)", "r²SCAN": 2.44, "HSE06": 2.47, "DD-PBE0": 3.31, "HISS": 3.53, "HSE06, relaxed": 2.54}, {"member": "cell 2, site 118 (InAlZn)", "r²SCAN": 2.4, "HSE06": 2.64, "DD-PBE0": 3.48, "HISS": 3.77, "HSE06, relaxed": 2.7}, {"member": "cell 2, site 70 (InAlZn)", "r²SCAN": 4.24, "HSE06": 4.27, "DD-PBE0": 5.09, "HISS": 5.26, "HSE06, relaxed": 4.33}, {"member": "cell 2, site 83 (In2Zn)", "note": "Its defect led to a lower form of the cell.", "r²SCAN": 3.19, "HSE06": 3.37, "DD-PBE0": 4.22, "HISS": 4.48, "HSE06, relaxed": 3.4}, {"member": "cell 3, site 127 (In2Zn2)", "r²SCAN": 3.99, "HSE06": 4.02, "DD-PBE0": 4.82, "HISS": 4.9, "HSE06, relaxed": 4.06}, {"member": "cell 3, site 137 (In4)", "note": "Its own metals are In3Zn.", "r²SCAN": 1.91, "HSE06": 1.97, "DD-PBE0": 2.79, "HISS": 2.92, "HSE06, relaxed": 2.03}, {"member": "cell 3, site 69 (In3Zn)", "r²SCAN": 3.94, "HSE06": 4.21, "DD-PBE0": 5.04, "HISS": 5.32, "HSE06, relaxed": 4.27}, {"member": "cell 3, site 85 (Al2)", "r²SCAN": 3.54, "HSE06": 3.66, "DD-PBE0": 4.48, "HISS": 4.63, "HSE06, relaxed": 3.71}, {"member": "cell 4, site 103 (In2Zn)", "note": "Its own metals are In3.", "r²SCAN": 2.54, "HSE06": 2.61, "DD-PBE0": 3.43, "HISS": 3.62, "HSE06, relaxed": 2.66}, {"member": "cell 4, site 131 (InZn3)", "r²SCAN": 2.82, "HSE06": 2.85, "DD-PBE0": 3.65, "HISS": 3.75, "HSE06, relaxed": 2.88}, {"member": "cell 4, site 138 (In3Zn)", "r²SCAN": 2.72, "HSE06": 2.83, "DD-PBE0": 3.65, "HISS": 3.83, "HSE06, relaxed": 2.89}, {"member": "cell 4, site 86 (InZn3)", "note": "Its defect led to a lower form of the cell.", "r²SCAN": 3.53, "HSE06": 3.59, "DD-PBE0": 4.39, "HISS": 4.43}, {"member": "cell 5, site 128 (In3)", "r²SCAN": 3.18, "HSE06": 3.44, "DD-PBE0": 4.3, "HISS": 4.61, "HSE06, relaxed": 3.55}, {"member": "cell 5, site 153 (In2Zn2)", "note": "Its own metals are InZn4.", "r²SCAN": 2.29, "HSE06": 2.4, "DD-PBE0": 3.23, "HISS": 3.38, "HSE06, relaxed": 2.5}, {"member": "cell 5, site 66 (Al2Zn)", "note": "Its own metals are In2Zn2.", "r²SCAN": 3.42, "HSE06": 3.67, "DD-PBE0": 4.54, "HISS": 4.87, "HSE06, relaxed": 3.8}, {"member": "cell 5, site 90 (InAlZn2)", "note": "Its own metals are In3Al.", "r²SCAN": 3.13, "HSE06": 3.21, "DD-PBE0": 4.03, "HISS": 4.2, "HSE06, relaxed": 3.35}, {"member": "cell 6, site 123 (In3Zn)", "r²SCAN": 2.85, "HSE06": 2.95, "DD-PBE0": 3.77, "HISS": 3.98, "HSE06, relaxed": 3.0}, {"member": "cell 6, site 139 (InAlZn2)", "note": "Its own metals are In3Zn.", "r²SCAN": 2.39, "HSE06": 2.53, "DD-PBE0": 3.35, "HISS": 3.64, "HSE06, relaxed": 2.57}, {"member": "cell 6, site 78 (In2Zn)", "r²SCAN": 1.82, "HSE06": 1.84, "DD-PBE0": 2.64, "HISS": 2.69, "HSE06, relaxed": 1.9}, {"member": "cell 6, site 90 (In3Zn)", "r²SCAN": 2.32, "HSE06": 2.46, "DD-PBE0": 3.29, "HISS": 3.59, "HSE06, relaxed": 2.51}], "agreement": {"margin": 0.05, "all methods": {"on_each_member's_sign": {"agree": 24, "disagree": 0}, "on_each_pair's_order": {"agree": 237, "disagree": 11, "too_close_to_tell": 28}}, "HSE06 against r²SCAN": {"on_each_member's_sign": {"agree": 24, "disagree": 0}, "on_each_pair's_order": {"agree": 250, "disagree": 3, "too_close_to_tell": 23}, "mean_difference": 0.124, "mean_absolute_difference_as_percent_of_the_mean_size": 4.3, "mean_absolute_difference_in_changes_between_members_as_percent_of_their_mean_size": 12.3}, "DD-PBE0 against r²SCAN": {"on_each_member's_sign": {"agree": 24, "disagree": 0}, "on_each_pair's_order": {"agree": 250, "disagree": 4, "too_close_to_tell": 22}, "mean_difference": 0.953, "mean_absolute_difference_as_percent_of_the_mean_size": 32.9, "mean_absolute_difference_in_changes_between_members_as_percent_of_their_mean_size": 14.6}, "HISS against r²SCAN": {"on_each_member's_sign": {"agree": 24, "disagree": 0}, "on_each_pair's_order": {"agree": 239, "disagree": 11, "too_close_to_tell": 26}, "mean_difference": 1.16, "mean_absolute_difference_as_percent_of_the_mean_size": 40.3, "mean_absolute_difference_in_changes_between_members_as_percent_of_their_mean_size": 27.5}, "HSE06, relaxed against r²SCAN": {"on_each_member's_sign": {"agree": 23, "disagree": 0}, "on_each_pair's_order": {"agree": 230, "disagree": 2, "too_close_to_tell": 21}, "mean_difference": 0.189, "mean_absolute_difference_as_percent_of_the_mean_size": 6.6, "mean_absolute_difference_in_changes_between_members_as_percent_of_their_mean_size": 13.9}}}, {"quantity": "the formation energy at charge 0, in eV", "methods_and_checks": ["Plane-wave PAW DFT, in periodic amorphous cells of 52 to 72 metal atoms that a learned potential quenched and r²SCAN relaxed. r²SCAN found the structures, and the hybrids are single points there. DD-PBE0 has 1/ε∞ of exact exchange, and HISS is a double range-separated hybrid. \"HSE06, relaxed\" is no single point, but has each structure converged again in HSE06. At each charge DFT relaxed starting structures about the site, and for a full shell that stayed there a learned potential proposed more. The lowest form at the site was taken, which needn't be the lowest in the cell. Where hops were searched, it then settled, step by step, into any lower minimum that it reaches with its electrons kept, either over less than 0.2 eV or, if that minimum is no hop away, by a way no higher than its lowest hop. Values are for the settled form unless they say otherwise. A vacancy lies at that O site of the perfect film which is left over when all O are matched to those by the least movement, so it can move while trapped electrons stay on some of the same metals. An ionised one often settles at another site, and its main level then includes that move. Annealing, which wasn't done, would let an ionised one find lower sites and the glass close up further about it, and so raise its levels. Where no other start held two electrons, some moved metals or an O by 1 to 3 Å to make room for them, and how fast such a form arises is unknown. A formation energy has the Fermi level at the conduction edge, counts O from ½O₂ and H from ½H₂ at rest, and has Kumagai and Oba's correction for a charge's images. A level (q/q′) is the Fermi level at which those charges tie. Levels are counted from the same method's conduction edge in the perfect cell, with its atoms at rest, so a negative one is in the gap and a positive one in the band. A site that has no such form, as one that traps nothing, has no value. A random sample of defects was repeated, across some tens of amorphous oxides of In or Sn with various other cations. From each method's conduction edge, 136 levels lay on average 0.53 eV higher in r²SCAN than in the RPA with G₀W₀'s edge, and 0.38 higher in HSE06 (20 and 14% of G₀W₀'s gap). DD-PBE0's and HISS's differed from the RPA's by 2 and 4% of it (root mean squares), though their gaps are 19 and 23% wider. None of those was a one-electron level, or that of a hydroxyl's own search. Shallow forms may ionise in a larger cell. Nothing that this method gives for defects in this film has been checked against measurements. Against six measured amorphous oxides with Sn or Mg, HSE06's gaps were on average 31% too narrow, and HISS's and DD-PBE0's 12 and 15% off (root mean squares). What follows is of the same method in oxides of In, Ga and Zn alone. We found no measured thermodynamic level or formation energy of this defect in an amorphous film, so those and their trends with composition are unchecked. In crystalline ZnO, each method makes the vacancy deep, with no stable +1 charge, as is observed. Its filled level's depth there was 32% (1.0 eV) less than its absorption peak's energy in HSE06, which misses our bar of 0.8 eV, and 9 to 11% less in DD-PBE0 and HISS. With no bar set, 53 neutral vacancies' filled levels in amorphous InGaZnO₄ were compared with the mean optical depths of states in two sorts of transistor, which were put down to vacancies only by comparison with DFT. On average HSE06's were 17 and 31% too shallow, DD-PBE0's 36 and 13% too deep, and HISS's within 15%. HSE06's gap of amorphous InGaZnO₄ is 21% under measured ones, and DD-PBE0's and HISS's are 8 to 9% over."], "members": [{"member": "cell 1, site 115 (InAlZn2)", "r²SCAN": 4.5, "HSE06": 4.24, "DD-PBE0": 4.3, "HISS": 4.7, "HSE06, relaxed": 4.24}, {"member": "cell 1, site 117 (In3Zn)", "note": "Its trapped form is shallow in r²SCAN.", "r²SCAN": 3.93, "HSE06": 3.73, "DD-PBE0": 3.82, "HISS": 4.26, "HSE06, relaxed": 3.72}, {"member": "cell 1, site 124 (In3Zn)", "r²SCAN": 4.08, "HSE06": 3.78, "DD-PBE0": 3.83, "HISS": 4.22, "HSE06, relaxed": 3.78}, {"member": "cell 1, site 139 (In3Zn)", "r²SCAN": 3.53, "HSE06": 3.21, "DD-PBE0": 3.26, "HISS": 3.62, "HSE06, relaxed": 3.2}, {"member": "cell 2, site 101 (In3Al)", "r²SCAN": 3.44, "HSE06": 3.22, "DD-PBE0": 3.28, "HISS": 3.64}, {"member": "cell 2, site 118 (InAlZn)", "r²SCAN": 3.48, "HSE06": 3.33, "DD-PBE0": 3.4, "HISS": 3.84, "HSE06, relaxed": 3.33}, {"member": "cell 2, site 70 (InAlZn)", "r²SCAN": 4.17, "HSE06": 3.93, "DD-PBE0": 3.99, "HISS": 4.37, "HSE06, relaxed": 3.93}, {"member": "cell 2, site 83 (In2Zn)", "note": "Its defect led to a lower form of the cell.", "r²SCAN": 3.47, "HSE06": 3.22, "DD-PBE0": 3.27, "HISS": 3.64, "HSE06, relaxed": 3.22}, {"member": "cell 3, site 127 (In2Zn2)", "r²SCAN": 4.06, "HSE06": 3.79, "DD-PBE0": 3.84, "HISS": 4.19, "HSE06, relaxed": 3.74}, {"member": "cell 3, site 137 (In4)", "r²SCAN": 3.07, "HSE06": 2.72, "DD-PBE0": 2.78, "HISS": 3.09, "HSE06, relaxed": 2.73}, {"member": "cell 3, site 69 (In3Zn)", "r²SCAN": 3.78, "HSE06": 3.54, "DD-PBE0": 3.59, "HISS": 3.94, "HSE06, relaxed": 3.55}, {"member": "cell 3, site 85 (Al2)", "note": "Its trapped form is shallow in r²SCAN.", "r²SCAN": 5.75, "HSE06": 5.59, "DD-PBE0": 5.66, "HISS": 6.14, "HSE06, relaxed": 5.55}, {"member": "cell 4, site 103 (In2Zn)", "r²SCAN": 3.23, "HSE06": 2.9, "DD-PBE0": 2.92, "HISS": 3.2, "HSE06, relaxed": 2.92}, {"member": "cell 4, site 131 (InZn3)", "note": "Its trapped form is shallow in r²SCAN.", "r²SCAN": 3.2, "HSE06": 3.0, "DD-PBE0": 3.08, "HISS": 3.53, "HSE06, relaxed": 2.99}, {"member": "cell 4, site 138 (In3Zn)", "r²SCAN": 2.79, "HSE06": 2.47, "DD-PBE0": 2.49, "HISS": 2.72, "HSE06, relaxed": 2.48}, {"member": "cell 4, site 86 (InZn3)", "note": "Its defect led to a lower form of the cell.", "r²SCAN": 3.91, "HSE06": 3.73, "DD-PBE0": 3.78, "HISS": 4.14, "HSE06, relaxed": 3.72}, {"member": "cell 5, site 128 (In3)", "r²SCAN": 3.28, "HSE06": 3.15, "DD-PBE0": 3.23, "HISS": 3.72, "HSE06, relaxed": 3.16}, {"member": "cell 5, site 153 (In2Zn2)", "r²SCAN": 3.27, "HSE06": 2.99, "DD-PBE0": 3.04, "HISS": 3.36, "HSE06, relaxed": 3.0}, {"member": "cell 5, site 66 (Al2Zn)", "r²SCAN": 5.78, "HSE06": 5.55, "DD-PBE0": 5.61, "HISS": 6.07, "HSE06, relaxed": 5.56}, {"member": "cell 5, site 90 (InAlZn2)", "r²SCAN": 4.71, "HSE06": 4.47, "DD-PBE0": 4.52, "HISS": 4.85, "HSE06, relaxed": 4.47}, {"member": "cell 6, site 123 (In3Zn)", "note": "Its own metals are In3Al.", "r²SCAN": 2.94, "HSE06": 2.6, "DD-PBE0": 2.64, "HISS": 2.9, "HSE06, relaxed": 2.56}, {"member": "cell 6, site 139 (InAlZn2)", "r²SCAN": 4.12, "HSE06": 3.89, "DD-PBE0": 3.94, "HISS": 4.24, "HSE06, relaxed": 3.88}, {"member": "cell 6, site 78 (In2Zn)", "note": "Its trapped form is shallow in r²SCAN.", "r²SCAN": 3.17, "HSE06": 2.98, "DD-PBE0": 3.08, "HISS": 3.53, "HSE06, relaxed": 2.95}, {"member": "cell 6, site 90 (In3Zn)", "r²SCAN": 3.36, "HSE06": 3.09, "DD-PBE0": 3.15, "HISS": 3.62}], "agreement": {"margin": 0.05, "all methods": {"on_each_member's_sign": {"agree": 24, "disagree": 0}, "on_each_pair's_order": {"agree": 244, "disagree": 8, "too_close_to_tell": 24}}, "HSE06 against r²SCAN": {"on_each_member's_sign": {"agree": 24, "disagree": 0}, "on_each_pair's_order": {"agree": 254, "disagree": 2, "too_close_to_tell": 20}, "mean_difference": -0.246, "mean_absolute_difference_as_percent_of_the_mean_size": 6.5, "mean_absolute_difference_in_changes_between_members_as_percent_of_their_mean_size": 8.5}, "DD-PBE0 against r²SCAN": {"on_each_member's_sign": {"agree": 24, "disagree": 0}, "on_each_pair's_order": {"agree": 250, "disagree": 2, "too_close_to_tell": 24}, "mean_difference": -0.188, "mean_absolute_difference_as_percent_of_the_mean_size": 5.0, "mean_absolute_difference_in_changes_between_members_as_percent_of_their_mean_size": 10.5}, "HISS against r²SCAN": {"on_each_member's_sign": {"agree": 24, "disagree": 0}, "on_each_pair's_order": {"agree": 245, "disagree": 8, "too_close_to_tell": 23}, "mean_difference": 0.188, "mean_absolute_difference_as_percent_of_the_mean_size": 5.3, "mean_absolute_difference_in_changes_between_members_as_percent_of_their_mean_size": 19.4}, "HSE06, relaxed against r²SCAN": {"on_each_member's_sign": {"agree": 22, "disagree": 0}, "on_each_pair's_order": {"agree": 212, "disagree": 0, "too_close_to_tell": 19}, "mean_difference": -0.252, "mean_absolute_difference_as_percent_of_the_mean_size": 6.6, "mean_absolute_difference_in_changes_between_members_as_percent_of_their_mean_size": 8.3}}}, {"quantity": "the barrier of the lowest hop found at charge +2 (the vacancy moves), in eV", "methods_and_checks": ["Plane-wave PAW DFT, in periodic amorphous cells of 52 to 72 metal atoms that a learned potential quenched and r²SCAN relaxed. r²SCAN found the structures, and the hybrids are single points there. DD-PBE0 has 1/ε∞ of exact exchange, and HISS is a double range-separated hybrid. \"HSE06, relaxed\" is no single point, but has each structure converged again in HSE06. At each charge DFT relaxed starting structures about the site, and for a full shell that stayed there a learned potential proposed more. The lowest form at the site was taken, which needn't be the lowest in the cell. Where hops were searched, it then settled, step by step, into any lower minimum that it reaches with its electrons kept, either over less than 0.2 eV or, if that minimum is no hop away, by a way no higher than its lowest hop. Values are for the settled form unless they say otherwise. A vacancy lies at that O site of the perfect film which is left over when all O are matched to those by the least movement, so it can move while trapped electrons stay on some of the same metals. An ionised one often settles at another site, and its main level then includes that move. Annealing, which wasn't done, would let an ionised one find lower sites and the glass close up further about it, and so raise its levels. Where no other start held two electrons, some moved metals or an O by 1 to 3 Å to make room for them, and how fast such a form arises is unknown. A hop moves an O or H by over 1.5 Å to another site, or changes what an H is bonded to. It keeps any trapped electrons at every minimum and saddle on its way, and in r²SCAN has a barrier back of at least 0.15 eV. Its barrier is r²SCAN's highest saddle over the start, with no zero-point energy or correction for images. Where it has several, those within 0.1 eV of that one were tested too, and some lower ones, as where its prefactor is large. Its rate adds the waiting time over any of them that lengthens the wait by a quarter or more in some method. An untested one may still be the slowest. A rate is along that one way, and counts no time in any minimum but the start. A hop's end may fall further. A single hop may be undone, so these aren't the activation energies of diffusion. A hop is a site's lowest of its sort in r²SCAN, even where the defect would sooner ionise. A site has no value where none of that sort was converged, and may have none where its search suggests a lower one, so those that have one needn't be typical. Nor has it one in a method in which the hop is shallow, with a filled level at its start or a counted saddle over the conduction edge or within 0.3 eV of it. A random sample of defects was repeated, across some tens of amorphous oxides of In or Sn with various other cations. Against the RPA at the same structures, 227 barriers differed by 14% of their mean in r²SCAN, 8% in HSE06, 7% in DD-PBE0 and 18% in HISS (root mean squares). On average r²SCAN's were 7% lower, and HISS's 7% higher. The following tests are of the same methods in amorphous In–Ga–Zn oxides, and not in this film. Converged again in cells eight times as large, in r²SCAN at the lower cutoff, 61 barriers moved by 0.10 eV (root mean square; 12% of their mean), and most where the defect rearranges the film widely. Nine more had saddles whose filled level lay over r²SCAN's conduction edge or within 0.3 eV of it, and at least four of those ionised. Even with their electrons kept at the defect, the nine fell by 25% on average (17% in HSE06 at those structures), and two by over 75%. Nothing that this method gives for defects in this film has been checked against measurements. Against six measured amorphous oxides with Sn or Mg, HSE06's gaps were on average 31% too narrow, and HISS's and DD-PBE0's 12 and 15% off (root mean squares). What follows is of the same method in oxides of In, Ga and Zn alone. We found no measured barrier or rate that is known to be this defect's, so these values are unchecked. Models of films' anneals and transistors' drift that were built on like calculations have missed their tests against measurements."], "members": [{"member": "cell 1, site 115 (InAlZn2)", "r²SCAN": 0.4, "HISS": 0.3}, {"member": "cell 1, site 117 (In3Zn)", "note": "Its own metals are In2Zn2.", "r²SCAN": 0.69, "HSE06": 0.71, "DD-PBE0": 0.72, "HISS": 0.77, "HSE06, relaxed": 0.71}, {"member": "cell 1, site 124 (In3Zn)", "note": "Its own metals are In2AlZn.", "r²SCAN": 0.8, "HSE06": 0.76, "DD-PBE0": 0.76, "HISS": 0.8, "HSE06, relaxed": 0.78}, {"member": "cell 1, site 139 (In3Zn)", "note": "Its own metals are InZn3.", "r²SCAN": 0.59, "HSE06": 0.66, "DD-PBE0": 0.67, "HISS": 0.74, "HSE06, relaxed": 0.66}, {"member": "cell 2, site 101 (In3Al)", "r²SCAN": 0.62, "HSE06": 0.59, "DD-PBE0": 0.56, "HISS": 0.4, "HSE06, relaxed": 0.61}, {"member": "cell 2, site 118 (InAlZn)", "r²SCAN": 0.91, "HSE06": 1.0, "DD-PBE0": 1.03, "HISS": 1.12, "HSE06, relaxed": 1.0}, {"member": "cell 2, site 70 (InAlZn)", "r²SCAN": 0.72, "HSE06": 0.79, "DD-PBE0": 0.8, "HISS": 0.87, "HSE06, relaxed": 0.79}, {"member": "cell 2, site 83 (In2Zn)", "note": "Its defect led to a lower form of the cell.", "r²SCAN": 0.42, "HSE06": 0.56, "DD-PBE0": 0.59, "HISS": 0.75, "HSE06, relaxed": 0.58}, {"member": "cell 3, site 127 (In2Zn2)", "r²SCAN": 0.26, "HSE06": 0.3, "DD-PBE0": 0.31, "HISS": 0.4, "HSE06, relaxed": 0.31}, {"member": "cell 3, site 137 (In4)", "note": "Its own metals are In3Zn.", "r²SCAN": 0.8, "HSE06": 0.88, "DD-PBE0": 0.9, "HISS": 1.03, "HSE06, relaxed": 0.87}, {"member": "cell 3, site 69 (In3Zn)", "r²SCAN": 0.76, "HSE06": 0.68, "DD-PBE0": 0.68, "HISS": 0.65, "HSE06, relaxed": 0.67}, {"member": "cell 3, site 85 (Al2)", "r²SCAN": 0.54, "HSE06": 0.62, "DD-PBE0": 0.64, "HISS": 0.74, "HSE06, relaxed": 0.61}, {"member": "cell 4, site 103 (In2Zn)", "note": "Its own metals are In3.", "r²SCAN": 0.83, "HSE06": 0.91, "DD-PBE0": 0.92, "HISS": 0.98, "HSE06, relaxed": 0.91}, {"member": "cell 4, site 131 (InZn3)", "r²SCAN": 0.23, "HSE06": 0.29, "DD-PBE0": 0.3, "HISS": 0.39, "HSE06, relaxed": 0.29}, {"member": "cell 4, site 138 (In3Zn)", "r²SCAN": 0.69, "HSE06": 0.77, "DD-PBE0": 0.78, "HISS": 0.75, "HSE06, relaxed": 0.79}, {"member": "cell 4, site 86 (InZn3)", "note": "Its defect led to a lower form of the cell.", "r²SCAN": 0.25, "HSE06": 0.26, "DD-PBE0": 0.29, "HISS": 0.43}, {"member": "cell 5, site 128 (In3)", "r²SCAN": 0.23, "HSE06": 0.16, "DD-PBE0": 0.15, "HISS": 0.09, "HSE06, relaxed": 0.15}, {"member": "cell 5, site 153 (In2Zn2)", "note": "Its own metals are InZn4.", "r²SCAN": 0.81, "HSE06": 0.82, "DD-PBE0": 0.83, "HISS": 0.85, "HSE06, relaxed": 0.8}, {"member": "cell 5, site 66 (Al2Zn)", "note": "Its own metals are In2Zn2.", "r²SCAN": 0.6, "HSE06": 0.77, "DD-PBE0": 0.8, "HISS": 0.97, "HSE06, relaxed": 0.78}, {"member": "cell 5, site 90 (InAlZn2)", "note": "Its own metals are In3Al.", "r²SCAN": 0.51, "HSE06": 0.59, "DD-PBE0": 0.6, "HISS": 0.6, "HSE06, relaxed": 0.56}, {"member": "cell 6, site 123 (In3Zn)", "r²SCAN": 0.48, "HSE06": 0.46, "DD-PBE0": 0.46, "HISS": 0.49, "HSE06, relaxed": 0.46}, {"member": "cell 6, site 139 (InAlZn2)", "note": "Its own metals are In3Zn.", "r²SCAN": 0.38, "HISS": 0.26}, {"member": "cell 6, site 78 (In2Zn)", "r²SCAN": 0.79, "HSE06": 0.8, "DD-PBE0": 0.8, "HISS": 0.85, "HSE06, relaxed": 0.8}, {"member": "cell 6, site 90 (In3Zn)", "r²SCAN": 0.83, "HSE06": 0.77, "DD-PBE0": 0.75, "HISS": 0.64, "HSE06, relaxed": 0.77}]}, {"quantity": "the barrier of the lowest hop found at charge 0 (the vacancy moves), in eV", "methods_and_checks": ["Plane-wave PAW DFT, in periodic amorphous cells of 52 to 72 metal atoms that a learned potential quenched and r²SCAN relaxed. r²SCAN found the structures, and the hybrids are single points there. DD-PBE0 has 1/ε∞ of exact exchange, and HISS is a double range-separated hybrid. \"HSE06, relaxed\" is no single point, but has each structure converged again in HSE06. At each charge DFT relaxed starting structures about the site, and for a full shell that stayed there a learned potential proposed more. The lowest form at the site was taken, which needn't be the lowest in the cell. Where hops were searched, it then settled, step by step, into any lower minimum that it reaches with its electrons kept, either over less than 0.2 eV or, if that minimum is no hop away, by a way no higher than its lowest hop. Values are for the settled form unless they say otherwise. A vacancy lies at that O site of the perfect film which is left over when all O are matched to those by the least movement, so it can move while trapped electrons stay on some of the same metals. An ionised one often settles at another site, and its main level then includes that move. Annealing, which wasn't done, would let an ionised one find lower sites and the glass close up further about it, and so raise its levels. Where no other start held two electrons, some moved metals or an O by 1 to 3 Å to make room for them, and how fast such a form arises is unknown. A hop moves an O or H by over 1.5 Å to another site, or changes what an H is bonded to. It keeps any trapped electrons at every minimum and saddle on its way, and in r²SCAN has a barrier back of at least 0.15 eV. Its barrier is r²SCAN's highest saddle over the start, with no zero-point energy or correction for images. Where it has several, those within 0.1 eV of that one were tested too, and some lower ones, as where its prefactor is large. Its rate adds the waiting time over any of them that lengthens the wait by a quarter or more in some method. An untested one may still be the slowest. A rate is along that one way, and counts no time in any minimum but the start. A hop's end may fall further. A single hop may be undone, so these aren't the activation energies of diffusion. A hop is a site's lowest of its sort in r²SCAN, even where the defect would sooner ionise. A site has no value where none of that sort was converged, and may have none where its search suggests a lower one, so those that have one needn't be typical. Nor has it one in a method in which the hop is shallow, with a filled level at its start or a counted saddle over the conduction edge or within 0.3 eV of it. A random sample of defects was repeated, across some tens of amorphous oxides of In or Sn with various other cations. Against the RPA at the same structures, 227 barriers differed by 14% of their mean in r²SCAN, 8% in HSE06, 7% in DD-PBE0 and 18% in HISS (root mean squares). On average r²SCAN's were 7% lower, and HISS's 7% higher. The following tests are of the same methods in amorphous In–Ga–Zn oxides, and not in this film. Converged again in cells eight times as large, in r²SCAN at the lower cutoff, 61 barriers moved by 0.10 eV (root mean square; 12% of their mean), and most where the defect rearranges the film widely. Nine more had saddles whose filled level lay over r²SCAN's conduction edge or within 0.3 eV of it, and at least four of those ionised. Even with their electrons kept at the defect, the nine fell by 25% on average (17% in HSE06 at those structures), and two by over 75%. Nothing that this method gives for defects in this film has been checked against measurements. Against six measured amorphous oxides with Sn or Mg, HSE06's gaps were on average 31% too narrow, and HISS's and DD-PBE0's 12 and 15% off (root mean squares). What follows is of the same method in oxides of In, Ga and Zn alone. We found no measured barrier or rate that is known to be this defect's, so these values are unchecked. Models of films' anneals and transistors' drift that were built on like calculations have missed their tests against measurements."], "members": [{"member": "cell 1, site 115 (InAlZn2)", "note": "In r²SCAN it would probably ionise first.", "DD-PBE0": 2.08, "HISS": 2.28, "HSE06, relaxed": 2.0}, {"member": "cell 2, site 101 (In3Al)", "note": "In r²SCAN it would probably ionise first."}, {"member": "cell 2, site 70 (InAlZn)", "note": "In r²SCAN it would probably ionise first.", "DD-PBE0": 2.0}, {"member": "cell 3, site 127 (In2Zn2)", "note": "In r²SCAN it would probably ionise first.", "HSE06": 2.04, "DD-PBE0": 2.08, "HISS": 2.13, "HSE06, relaxed": 2.07}, {"member": "cell 3, site 137 (In4)", "note": "In r²SCAN it would probably ionise first.", "DD-PBE0": 1.56}, {"member": "cell 3, site 69 (In3Zn)", "note": "In r²SCAN it would probably ionise first.", "DD-PBE0": 1.81}, {"member": "cell 4, site 103 (In2Zn)", "note": "In r²SCAN it would probably ionise first.", "DD-PBE0": 1.52}, {"member": "cell 4, site 131 (InZn3)", "note": "In r²SCAN it would probably ionise first.", "HSE06": 1.0, "DD-PBE0": 0.99, "HISS": 0.91, "HSE06, relaxed": 0.97}, {"member": "cell 4, site 138 (In3Zn)", "note": "In r²SCAN it would probably ionise first.", "DD-PBE0": 1.53, "HISS": 1.82}, {"member": "cell 4, site 86 (InZn3)", "note": "Its defect led to a lower form of the cell. In r²SCAN it would probably ionise first.", "DD-PBE0": 1.99}, {"member": "cell 5, site 128 (In3)", "note": "In r²SCAN it would probably ionise first.", "DD-PBE0": 1.91, "HSE06, relaxed": 1.9}, {"member": "cell 5, site 153 (In2Zn2)", "note": "In r²SCAN it would probably ionise first.", "HSE06": 1.88, "DD-PBE0": 1.93, "HISS": 2.06, "HSE06, relaxed": 1.79}, {"member": "cell 5, site 66 (Al2Zn)", "note": "In r²SCAN it would probably ionise first.", "r²SCAN": 0.37, "HSE06": 0.32, "DD-PBE0": 0.31, "HISS": 0.24}, {"member": "cell 5, site 90 (InAlZn2)", "note": "In r²SCAN it would probably ionise first.", "HSE06": 2.27, "DD-PBE0": 2.31, "HISS": 2.41, "HSE06, relaxed": 2.26}, {"member": "cell 6, site 78 (In2Zn)", "note": "In r²SCAN it would probably ionise first.", "DD-PBE0": 1.27, "HISS": 1.53, "HSE06, relaxed": 1.23}, {"member": "cell 6, site 90 (In3Zn)", "note": "In r²SCAN it would probably ionise first.", "DD-PBE0": 2.16, "HISS": 2.37}]}, {"quantity": "the barrier of the lowest hop found at charge 0 (the O about it rearrange, while its electrons stay on the same metal), in eV", "methods_and_checks": ["Plane-wave PAW DFT, in periodic amorphous cells of 52 to 72 metal atoms that a learned potential quenched and r²SCAN relaxed. r²SCAN found the structures, and the hybrids are single points there. DD-PBE0 has 1/ε∞ of exact exchange, and HISS is a double range-separated hybrid. \"HSE06, relaxed\" is no single point, but has each structure converged again in HSE06. At each charge DFT relaxed starting structures about the site, and for a full shell that stayed there a learned potential proposed more. The lowest form at the site was taken, which needn't be the lowest in the cell. Where hops were searched, it then settled, step by step, into any lower minimum that it reaches with its electrons kept, either over less than 0.2 eV or, if that minimum is no hop away, by a way no higher than its lowest hop. Values are for the settled form unless they say otherwise. A vacancy lies at that O site of the perfect film which is left over when all O are matched to those by the least movement, so it can move while trapped electrons stay on some of the same metals. An ionised one often settles at another site, and its main level then includes that move. Annealing, which wasn't done, would let an ionised one find lower sites and the glass close up further about it, and so raise its levels. Where no other start held two electrons, some moved metals or an O by 1 to 3 Å to make room for them, and how fast such a form arises is unknown. A hop moves an O or H by over 1.5 Å to another site, or changes what an H is bonded to. It keeps any trapped electrons at every minimum and saddle on its way, and in r²SCAN has a barrier back of at least 0.15 eV. Its barrier is r²SCAN's highest saddle over the start, with no zero-point energy or correction for images. Where it has several, those within 0.1 eV of that one were tested too, and some lower ones, as where its prefactor is large. Its rate adds the waiting time over any of them that lengthens the wait by a quarter or more in some method. An untested one may still be the slowest. A rate is along that one way, and counts no time in any minimum but the start. A hop's end may fall further. A single hop may be undone, so these aren't the activation energies of diffusion. A hop is a site's lowest of its sort in r²SCAN, even where the defect would sooner ionise. A site has no value where none of that sort was converged, and may have none where its search suggests a lower one, so those that have one needn't be typical. Nor has it one in a method in which the hop is shallow, with a filled level at its start or a counted saddle over the conduction edge or within 0.3 eV of it. A random sample of defects was repeated, across some tens of amorphous oxides of In or Sn with various other cations. Against the RPA at the same structures, 227 barriers differed by 14% of their mean in r²SCAN, 8% in HSE06, 7% in DD-PBE0 and 18% in HISS (root mean squares). On average r²SCAN's were 7% lower, and HISS's 7% higher. The following tests are of the same methods in amorphous In–Ga–Zn oxides, and not in this film. Converged again in cells eight times as large, in r²SCAN at the lower cutoff, 61 barriers moved by 0.10 eV (root mean square; 12% of their mean), and most where the defect rearranges the film widely. Nine more had saddles whose filled level lay over r²SCAN's conduction edge or within 0.3 eV of it, and at least four of those ionised. Even with their electrons kept at the defect, the nine fell by 25% on average (17% in HSE06 at those structures), and two by over 75%. Nothing that this method gives for defects in this film has been checked against measurements. Against six measured amorphous oxides with Sn or Mg, HSE06's gaps were on average 31% too narrow, and HISS's and DD-PBE0's 12 and 15% off (root mean squares). What follows is of the same method in oxides of In, Ga and Zn alone. We found no measured barrier or rate that is known to be this defect's, so these values are unchecked. Models of films' anneals and transistors' drift that were built on like calculations have missed their tests against measurements."], "members": [{"member": "cell 1, site 139 (In3Zn)", "note": "In r²SCAN it would probably ionise first.", "r²SCAN": 1.53, "HSE06": 1.6, "DD-PBE0": 1.61, "HISS": 1.73, "HSE06, relaxed": 1.61}, {"member": "cell 6, site 123 (In3Zn)", "note": "Its own metals are In3Al. In r²SCAN it would probably ionise first.", "HSE06": 1.13, "DD-PBE0": 1.13, "HISS": 1.12, "HSE06, relaxed": 1.15}], "agreement": {"margin": 0.05, "all methods": {"on_each_member's_sign": {"agree": 2, "disagree": 0}, "on_each_pair's_order": {"agree": 1, "disagree": 0}}, "DD-PBE0 against HSE06": {"on_each_member's_sign": {"agree": 2, "disagree": 0}, "on_each_pair's_order": {"agree": 1, "disagree": 0}, "mean_difference": 0.005, "mean_absolute_difference_as_percent_of_the_mean_size": 0.4, "mean_absolute_difference_in_changes_between_members_as_percent_of_their_mean_size": 2.1}, "HISS against HSE06": {"on_each_member's_sign": {"agree": 2, "disagree": 0}, "on_each_pair's_order": {"agree": 1, "disagree": 0}, "mean_difference": 0.06, "mean_absolute_difference_as_percent_of_the_mean_size": 5.1, "mean_absolute_difference_in_changes_between_members_as_percent_of_their_mean_size": 29.8}, "HSE06, relaxed against HSE06": {"on_each_member's_sign": {"agree": 2, "disagree": 0}, "on_each_pair's_order": {"agree": 1, "disagree": 0}, "mean_difference": 0.015, "mean_absolute_difference_as_percent_of_the_mean_size": 1.1, "mean_absolute_difference_in_changes_between_members_as_percent_of_their_mean_size": 2.1}}}]}